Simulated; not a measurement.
{"step": "AlH3(N(CH3)3)* → AlH2(N(CH3)3)* + H*", "covered_by": "Cl*, 7 in the cell, or 6.8 a nm²", "face": "Ir(111)", "about": "Part of a network of reactions for the thermal atomic layer deposition of Ir on itself. The slab was cut from the crystal at rev-vdW-DF2's lattice (a = 3.859 Å), and is 11.1 Å thick, with its lowest 67% of atoms held. In rev-vdW-DF2's tests of this slab with Cl, CO and an adatom, a finer k-mesh than the energies' moved an energy of adsorption by up to 0.02 eV (1.0%), a wider cell (where the site was the same) by 0.05 eV (2.3%), and more held layers by 0.06 eV (2.9%), where the percentages are of those energies' mean size.", "method": "Plane-wave PAW DFT in our DFT code. rev-vdW-DF2 made the structures and vibrations, from starts that learned potentials proposed, and r²SCAN+rVV10, optB88-vdW and RPBE are single points on those structures. optB88-vdW is close kin to rev-vdW-DF2, so their agreement shows little. RPBE has no dispersion, so it binds large fragments too weakly, to the slab and to each other. A star marks what is adsorbed. Energies are electronic, with no zero-point energy unless they say so. PET-MAD ran with D3 dispersion. The slab is Ir96, with its lowest 64 atoms held, in a cell of 1.03 nm² by 30 Å, with a dipole correction. Its k-mesh is 2×2 shifted for structures and 3×3 shifted for energies, which are extrapolated from a Gaussian smearing of 0.2 eV. Each energy had a search for lower electronic states. rev-vdW-DF2's also tested for a magnet, and the other methods have spin only where it found one. In a bond or a structure the slab's atoms are marked (s) and the layer's (l), and z is from the slab's highest atom under the layer alone. Atoms count as bonded within 1.22 times the sum of their covalent radii plus 0.1 Å, and hollows of different stacking aren't told apart. Wavenumbers are with the slab held still, so by the reduced mass the stretch of a bond to one of its atoms is too low, by up to about half where that atom is much the lighter. The layer is held still too, so the stretch of a heavy atom's bond to one of its light atoms can be several times too low. The layer's copies are spectators, and whatever the equation names is added to them. Every structure has that same count, which stay whole on the slab but are arranged anew, and its energy is taken against the layer alone, as its own search arranged it, which needn't be the lowest way. What is added can squeeze the spectators into the rest of a small cell, which can cost more than on a wide face at this coverage. Only a metal atom that is added, bare or in a complex, may bond to spectators, and not if one of its ligands is their like. Any other bond to one counts as another species, and so as another step. Whether such a layer would form, or last at a process's temperature, isn't tested here. Each reactant and product is at its lowest found, in a cell of its own with the whole layer. But AlH3(N(CH3)3)* was sought by landing the free molecule, so a lower form may lie behind a barrier. A path may pass through such a form, and the values still count from the given one.", "the_layer_alone_in_rev-vdW-DF2": {"copies_by_their_bonds": {"Cl to 2 Ir": 4, "Cl to 3 Ir": 2, "Cl to 1 Ir": 1}}, "search": "The learned potential PET-MAD began 18 scans and 40 guesses with the bonds half made, tried tops in 64 further arrangements of the spectators, and refined the lowest. DFT tried 2 of its lowest paths, and a lower one may exist. Moves between sites, of the spectators too, are taken to be faster than the step.", "known_errors": ["Against 15 barriers of small molecules on Ru, Rh, Ir and NiAl, derived from measurements (three are those of functionals that match molecular beams, one of them RPBE), the mean absolute error was 0.41 eV (46% of the mean size) in rev-vdW-DF2, 0.50 (55%) in r²SCAN+rVV10, 0.35 (39%) in optB88-vdW and 0.16 (18%) in RPBE. On average rev-vdW-DF2 put the 7 from the gas 0.56 eV (77%) too low, the 5 splittings on the surface 0.29 eV (31%) too low and the 3 recombinations 0.28 eV (22%) too high. In rev-vdW-DF2, 29 differences between them of over 0.2 eV (0.87 on average) were 58% off, and 86% had the right sign. So rev-vdW-DF2 missed our pass mark (0.2 eV and 25%, with differences under 50% off and 85% right in sign). RPBE met it. Trends between faces are barely tested. No measured case had a halogen, a precursor or a large ligand, or was on Mo or a silicide.", "In all 26 whole reactions that were checked against tabulated enthalpies (of metal halides, carbonyls and RuO₄), all four methods put the way from the gaseous precursor to the film too far uphill, by a mean 1.6 to 1.9 eV a molecule (47% to 57% of the mean size). Their spread doesn't show this error, and how it's shared among the steps is unknown.", "That check is of clean faces. Among spectators only two values were checked, water's binding among O on Ru and CO's barrier to burning among O on Rh (with 0.44 of a layer, against the measured 0.5), and the mean absolute error was 0.18 eV (20% of the mean size) in rev-vdW-DF2, 0.33 (37%) in r²SCAN+rVV10, 0.18 (21%) in optB88-vdW and 0.27 (30%) in RPBE. These are too few for a pass.", "A lower arrangement may exist. A fragment that is no step's reactant has seldom had such a start.", "Of 161 random states and tops on covered faces, a search twice as long from another seed found one lower by over 0.1 eV for 29 (18%), by 1.12 eV at most, and only a higher one for 25. It found one for 1 of the 2 that had none.", "In 14 random cases with no spin in the narrower cells, VASP's r²SCAN+rVV10 gave the saddles' heights over their two ends within 0.008 eV of this program's on average (1.0% of their mean size), and 0.04 eV at worst."], "outcome": "The top is a saddle that was converged on DFT's forces, with a negative curvature along its mode. DFT relaxations from its two sides gave the structures before and after it. Those could stop at 0.05 eV/Å, so either may be a shelf and no true minimum.", "top_above_the_reactants_eV": {"covered": {"rev-vdW-DF2": 0.2, "r²SCAN+rVV10": 0.26, "optB88-vdW": 0.16, "RPBE": 0.14, "range": "0.12 eV, 63% of their mean size (0.10 eV without RPBE)"}}, "top_above_the_free_molecule_eV": {"covered": {"rev-vdW-DF2": -4.59, "r²SCAN+rVV10": -5.23, "optB88-vdW": -4.58, "RPBE": -3.18, "range": "2.05 eV, 47% of their mean size (0.65 eV without RPBE)", "signs": "agree"}, "clean": {"rev-vdW-DF2": -4.38, "r²SCAN+rVV10": -5.14, "optB88-vdW": -4.14, "RPBE": -3.21}}, "rise_of_the_top_from_the_clean_face_eV": {"rev-vdW-DF2": -0.21, "r²SCAN+rVV10": -0.08, "optB88-vdW": -0.43, "RPBE": 0.03, "range": "0.46 eV, 245% of their mean size (0.35 eV without RPBE)", "signs": "too near zero to tell"}, "entrance": "PET-MAD pressed the molecule through the layer onto the slab and lifted it off in several ways, and DFT relaxed only the highest point of the lowest one or two, with the height of its centre held and springs that keep its bonds from stretching far, which can raise it. A point whose layer then moved by over 0.8 Å is passed over, so the easiest way in may be lower. It lay 3.9 Å from the slab, and at -0.40 eV against the free molecule in rev-vdW-DF2. So no clear barrier over the gas was seen, but the potential may hide one further in. The layer moved by up to 0.4 Å in that relaxation, so a point further in may lie higher.", "rates": {"about": "By transition-state theory, at kT/h over the highest in free energy of the top and the two sides, with no tunnelling, diffusion or count of equivalent paths. Where two fragments meet, a constant is per site, and is to be multiplied by both coverages. The adsorbate's atoms vibrate harmonically on a rigid slab, with imaginary modes and those under 50 cm⁻¹ raised to that, which understates the entropy of what is loosely bound. They leave out the layer's own vibrations and the entropy of its arrangements. The products apart have no energy here, so no rise to them is counted.", "°C": [200, 300, 400], "forward": {"rev-vdW-DF2_zero_point_change_to_the_top_eV": 0.01, "rev-vdW-DF2_prefactor_over_the_top_at_300_°C_per_s": "3.7e+12", "log10_rate_constant_per_s": {"rev-vdW-DF2": [10.4, 10.7, 11.0], "r²SCAN+rVV10": [9.8, 10.3, 10.6], "optB88-vdW": [10.8, 11.1, 11.3], "RPBE": [11.0, 11.3, 11.5], "range": [1.2, 1.0, 0.9], "range_without_RPBE": [1.0, 0.8, 0.7]}}, "from_the_gas": {"about": "Of an ideal gas that is trapped at every collision, and then either leaves or takes this step, on 15 sites a nm². It assumes a free way to where the path begins, which may be a ready hole in the layer, so the real chance may be orders of magnitude lower.", "collisions_per_site_and_s_at_10_Pa": [8600.0, 7800.0, 7200.0], "log10_chance_per_collision_if_the_way_in_is_free": {"rev-vdW-DF2": [0.0, 0.0, 0.0], "r²SCAN+rVV10": [0.0, 0.0, 0.0], "optB88-vdW": [0.0, 0.0, 0.0], "RPBE": [0.0, 0.0, 0.0], "range": [0.0, 0.0, 0.0], "range_without_RPBE": [0.0, 0.0, 0.0]}}}, "in_rev-vdW-DF2": {"apart": {"AlH3(N(CH3)3)*": "Al to 3 Ir; H to 1 Ir (×3)", "H*": "H to 1 Ir"}, "along_the_path": {"before": {"eV_against_the_top_on_the_structures_mesh": 0.0, "parting_Al1–H15_Å": 1.92, "bonded": "Al to 3 Ir; H to 1 Ir (×3)"}, "top": {"eV_against_the_top_on_the_structures_mesh": 0.0, "parting_Al1–H15_Å": 1.97, "bonded": "Al to 3 Ir; H to 1 Ir (×3)"}, "after": {"eV_against_the_top_on_the_structures_mesh": -0.13, "parting_Al1–H15_Å": 2.85, "bonded": "Al to 3 Ir; H to 1 Ir (×3); Al to a spectator's Cl"}}, "at_the_top": {"bonds_to_the_slab_Å": {"Al1–Ir(s)": [2.46, 2.48, 2.57], "H15–Ir(s)": [1.63], "H16–Ir(s)": [1.64], "H17–Ir(s)": [1.64]}, "own_bonds_Å": {"Al1–N6": 2.0, "C2–N6": 1.5, "N6–C7": 1.5, "N6–C11": 1.5, "Al1–H15": 1.97, "Al1–H16": 1.87, "Al1–H17": 1.92}, "bader_charge_e": 1.5, "bader_charges_e": {"Al1": 2.27, "C2": 0.25, "N6": -1.17, "C7": 0.25, "C11": 0.25}, "work_function_eV": {"the_layer_alone": 5.58, "with_it": 4.26}, "wavenumbers_cm-1": "77 95 114 126 174 183 227 243 278 295 321 411 419 426 451 464 518 559 725 798 826 935 952 957 1035 1092 1094 1210 1214 1232 1391 1396 1424 1431 1436 1442 1452 1459 1472 1910 1944 1985 2942 2946 2949 3027 3029 3031 3054 3057 3060", "to_the_nearest_spectators_Å": ["H9–Cl(l) 2.57", "H3–Cl(l) 2.60", "H16–Cl(l) 2.72"], "structure_Å": "Al1 0.00 0.00 1.88; C2 -1.09 -0.93 4.38; H3 -1.12 -1.93 3.92; H4 -1.01 -1.03 5.47; H5 -2.01 -0.40 4.11; N6 0.10 -0.18 3.87; C7 1.32 -0.95 4.27; H8 2.22 -0.43 3.91; H9 1.29 -1.95 3.83; H10 1.34 -1.03 5.37; C11 0.14 1.17 4.53; H12 -0.77 1.73 4.28; H13 1.02 1.71 4.18; H14 0.20 1.02 5.62; H15 1.66 -1.04 1.64; H16 0.20 1.83 1.55; H17 -1.50 -1.16 1.60; Ir(s) -1.29 -0.95 -0.02; Ir(s) 1.50 -0.94 0.01; Ir(s) 0.12 1.51 -0.06; Cl(l) 2.68 -3.50 2.32; Cl(l) -2.43 -3.51 2.32; Cl(l) 0.11 4.52 1.88"}}, "doubts": ["Some of these results are doubtful; see the notes after them."], "notes_on_the_results": {"doubts": ["In rev-vdW-DF2 2 of 3 starts of AlH3(N(CH3)3)* didn't stay as they were. The lowest of those became AlH2(N(CH3)3)* + H*, 0.12 eV below the given state, which may be short-lived.", "On PET-MAD 15 of 56 starts of AlH3(N(CH3)3)* broke up, so it may split where it reaches the slab, as most of those starts put it in a ready hole in the layer. Its state is only the lowest that stayed whole.", "On a rigid slab the saddle has no imaginary mode, so its lowest one is left out of the rates."]}, "run_times": ["a search for a fragment's layers with the learned potential PET-MAD (112 atoms): 2,053 s on 16 vCPUs (AMD EPYC).", "anneals by molecular dynamics, and relaxations with a learned potential, and not DFT (103 atoms): 109 s on one shared H100.", "relaxations with a learned potential, and not DFT (103 atoms): 1 s on one shared H100.", "rev-vdW-DF2 relaxation of a slab in our DFT code, 4 runs (103 atoms): 81 to 131 s each on 16 vCPUs (AMD EPYC).", "rev-vdW-DF2 single point on a slab in our DFT code, with a search for lower electronic states, 4 runs (103 to 120 atoms): 47 to 955 s each on 16 vCPUs (AMD EPYC, Intel Xeon).", "a search for a fragment's poses with the learned potential PET-MAD (113 atoms): 2,632 s on 16 vCPUs (Intel Xeon).", "a search for a step's saddles with the learned potential PET-MAD, 2 runs (113 to 120 atoms): 919 to 4,245 s each on 16 vCPUs (Intel Xeon).", "a search for a fragment's poses among spectators with the learned potential PET-MAD (120 atoms): 1,331 s on 16 vCPUs (Intel Xeon).", "rev-vdW-DF2 search for a saddle and its ends in our DFT code, with the learned potential PET-MAD choosing the steps (120 atoms): 5,321 s on 16 vCPUs (Intel Xeon).", "r²SCAN+rVV10 single point on a slab in our DFT code, with a search for lower electronic states, 2 runs (103 to 120 atoms): 290 to 395 s each on 16 vCPUs (AMD EPYC, Intel Xeon).", "optB88-vdW single point on a slab in our DFT code, with a search for lower electronic states, 2 runs (103 to 120 atoms): 81 to 98 s each on 16 vCPUs (AMD EPYC).", "RPBE single point on a slab in our DFT code, with a search for lower electronic states, 2 runs (103 to 120 atoms): 74 to 77 s each on 16 vCPUs (AMD EPYC, Intel Xeon).", "rev-vdW-DF2 force constants of an adsorbate by finite differences in our DFT code, 3 runs (120 atoms): 912 to 1,786 s each on 16 vCPUs (AMD EPYC, Intel Xeon)."]}